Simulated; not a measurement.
{"step": "Al(EtCp)Cl2* → AlCl2* + (EtCp)*", "abbreviations": {"EtCp": "ethylcyclopentadienyl, C7H9"}, "face": "IrAl(110)", "about": "Part of a network of reactions for the thermal atomic layer deposition of IrAl on itself. The slab was cut from the crystal at rev-vdW-DF2's lattice (a = 3.006 Å), and is 6.5 Å thick, with its lowest 50% of atoms held and Al and Ir outermost. In rev-vdW-DF2 it had the lowest surface energy, by only 1 to 3%, of 8 endings of 5 low-index faces that aren't polar, each in its smallest cell, at chemical potentials midway between those of the film's equilibria with its two neighbouring solids. In rev-vdW-DF2's tests of this slab with Cl, CO and an adatom, a finer k-mesh than the energies' moved an energy of adsorption by up to 0.04 eV (2.2%), a wider cell (where the site was the same) by 0.02 eV (1.0%), and more held layers by 0.08 eV (4.1%), where the percentages are of those energies' mean size.", "method": "Plane-wave PAW DFT in our DFT code. rev-vdW-DF2 made the structures and vibrations, from starts that learned potentials proposed, and r²SCAN+rVV10, optB88-vdW and RPBE are single points on those structures. optB88-vdW is close kin to rev-vdW-DF2, so their agreement shows little, and RPBE has no dispersion, so it binds large fragments too weakly. A star marks what is adsorbed. Each fragment is alone in its cell on a clean face, where a film that grows is crowded and rough. Energies are electronic, with no zero-point energy unless they say so. The slab is Al56Ir56, with its lowest 56 atoms held, in a cell of 1.79 nm² by 25 Å, with a dipole correction. Its k-mesh is 2×2 shifted for structures and 2×2 shifted for energies, which are extrapolated from a Gaussian smearing of 0.2 eV. Each energy had a search for lower electronic states. rev-vdW-DF2's also tested for a magnet, and the other methods have spin only where it found one. Wavenumbers are with the slab held still, so by the reduced mass the stretch of a bond to one of its atoms is too low, by up to about half where that atom is much the lighter. Reactants and products are each at their lowest found, and apart, from runs that aren't among those timed here. Free molecules and solids were relaxed in rev-vdW-DF2 too, in cells and meshes of their own, and each method has one cutoff for them and the slab. Atoms count as bonded within 1.22 times the sum of their covalent radii plus 0.1 Å, and hollows of different stacking aren't told apart.", "search": "The learned potential PET-MAD began 32 scans, and refined the lowest, which it also tried at 24 other places. Another learned potential climbed from 32 copies of the lowest tops. DFT tried 2 of the lowest paths, and a lower one may exist. Moves between sites and conformers are taken to be faster than the step. One calculator jumped between all these structures, which is the likely cause of any warning on its trajectory's energy.", "known_errors": ["Against 15 barriers of small molecules on Ru, Rh, Ir and NiAl, derived from measurements (three are those of functionals that match molecular beams, one of them RPBE), the mean absolute error was 0.41 eV (46% of the mean size) in rev-vdW-DF2, 0.50 (55%) in r²SCAN+rVV10, 0.35 (39%) in optB88-vdW and 0.16 (18%) in RPBE. On average rev-vdW-DF2 put the 7 from the gas 0.56 eV (77%) too low, the 5 splittings on the surface 0.29 eV (31%) too low and the 3 recombinations 0.28 eV (22%) too high. In rev-vdW-DF2, 29 differences between them of over 0.2 eV (0.87 on average) were 58% off, and 86% had the right sign. So rev-vdW-DF2 missed our pass mark (0.2 eV and 25%, with differences under 50% off and 85% right in sign). RPBE met it. Trends between faces are barely tested. No measured case had a halogen, a precursor or a large ligand, or was on Mo or a silicide.", "In all 26 whole reactions that were checked against tabulated enthalpies (of metal halides, carbonyls and RuO₄), all four methods put the way from the gaseous precursor to the film too far uphill, by a mean 1.6 to 1.9 eV a molecule (47% to 57% of the mean size). Their spread doesn't show this error, and how it's shared among the steps is unknown.", "A random 162 steps were searched again on PET-MAD alone, about three times as hard and from another seed. In rev-vdW-DF2 its top was over 0.1 eV lower (about 14% of a typical barrier) in 24, and that much higher in 11. Only 10 of the lower ones were converged saddles that lead to the products, and those were at most 0.5 eV lower.", "As a test of the program alone, VASP made r²SCAN+rVV10 single points on the same structures for 1099 steps of smaller fragments without spin. Its barriers differed from our DFT code's by a mean 0.004 eV (0.6% of their mean size), and by at most 0.03."], "outcome": "The top is a saddle that was converged on DFT's forces, with a negative curvature along its mode. DFT relaxations from its two sides gave the structures before and after it. Those could stop at 0.05 eV/Å, so either may be a shelf and no true minimum.", "top_above_the_reactants_eV": {"r²SCAN+rVV10": 0.77, "optB88-vdW": 0.56, "RPBE": 0.58}, "top_above_the_free_molecule_eV": {"rev-vdW-DF2": -2.54, "r²SCAN+rVV10": -2.85, "optB88-vdW": -2.4, "RPBE": -0.53, "range": "2.32 eV, 112% of their mean size (0.45 eV without RPBE)", "signs": "agree"}, "reaction_energy_eV": {"rev-vdW-DF2": 0.03, "r²SCAN+rVV10": 0.23, "optB88-vdW": -0.08, "RPBE": -0.27, "range": "0.50 eV, 328% of their mean size (0.31 eV without RPBE)", "signs": "differ"}, "rates": {"about": "By transition-state theory, at kT/h over the highest in free energy of the top and the two sides, with no tunnelling, diffusion or count of equivalent paths. Where two fragments meet, a constant is per site, and is to be multiplied by both coverages. The adsorbate's atoms vibrate harmonically on a rigid slab, with imaginary modes and those under 50 cm⁻¹ raised to that, which understates the entropy of what is loosely bound.", "°C": [200, 300, 400], "forward": {"rev-vdW-DF2_zero_point_change_to_the_top_eV": -0.04, "rev-vdW-DF2_prefactor_over_the_top_at_300_°C_per_s": "4.5e+13", "log10_rate_constant_per_s": {"rev-vdW-DF2": [7.2, 8.4, 9.3], "r²SCAN+rVV10": [5.9, 7.3, 8.3], "optB88-vdW": [8.0, 9.1, 9.8], "RPBE": [7.8, 8.9, 9.7], "range": [2.1, 1.8, 1.5], "range_without_RPBE": [2.1, 1.8, 1.5]}}, "backward": {"rev-vdW-DF2_zero_point_change_to_the_top_eV": -0.01, "rev-vdW-DF2_prefactor_over_the_top_at_300_°C_per_s": "2.0e+12", "log10_rate_constant_per_s": {"rev-vdW-DF2": [6.0, 7.1, 7.9], "r²SCAN+rVV10": [6.8, 7.8, 8.5], "optB88-vdW": [5.6, 6.8, 7.6], "RPBE": [3.3, 4.9, 6.0], "range": [3.5, 2.9, 2.5], "range_without_RPBE": [1.2, 1.0, 0.9]}}, "from_the_gas": {"about": "Of an ideal gas that is trapped at every collision, and then either leaves or takes this step, on 15 sites a nm².", "collisions_per_site_and_s_at_10_Pa": [5800.0, 5300.0, 4900.0], "log10_chance_per_collision": {"rev-vdW-DF2": [0.0, 0.0, 0.0], "r²SCAN+rVV10": [0.0, 0.0, 0.0], "optB88-vdW": [0.0, 0.0, 0.0], "RPBE": [-0.4, -1.1, -1.7], "range": [0.4, 1.1, 1.7], "range_without_RPBE": [0.0, 0.0, 0.0]}}}, "in_rev-vdW-DF2": {"apart": {"Al(EtCp)Cl2*": "Al to 1 Al and 1 Ir; C to 1 Ir (×4); C to 1 Al; Cl to 1 Ir", "AlCl2*": "Al to 2 Al and 2 Ir; Cl to 1 Al", "(EtCp)*": "C to 1 Ir (×3)"}, "along_the_path": {"before": {"eV_against_the_top_on_the_structures_mesh": -0.37, "parting_Al1–C10_Å": 2.22, "bonded": "Al to 1 Al and 1 Ir; C to 1 Ir (×4); C to 1 Al; Cl to 1 Ir"}, "top": {"eV_against_the_top_on_the_structures_mesh": 0.0, "parting_Al1–C10_Å": 3.06, "bonded": "Al to 2 Al and 1 Ir; C to 1 Ir (×3); C to 1 Al; Cl to 1 Ir"}, "after": {"eV_against_the_top_on_the_structures_mesh": -0.06, "parting_Al1–C10_Å": 3.26, "bonded": "Al to 1 Al and 1 Ir; C to 1 Ir (×3); Cl to 1 Ir"}}, "at_the_top": {"bonds_to_the_slab_Å": {"Al1–Ir(s)": [2.35], "Al1–Al(s)": [3.06, 3.13], "C9–Ir(s)": [2.34], "C10–Al(s)": [2.42], "C14–Ir(s)": [2.23], "C16–Ir(s)": [2.25], "Cl18–Ir(s)": [2.7]}, "own_bonds_Å": {"C2–C6": 1.52, "C6–C9": 1.52, "C9–C10": 1.48, "C10–C12": 1.41, "C12–C14": 1.45, "C9–C16": 1.45, "C14–C16": 1.5, "Al1–Cl18": 2.24, "Al1–Cl19": 2.12}, "bader_charge_e": 0.04, "bader_charges_e": {"Al1": 2.09, "C2": 0.02, "C6": 0.06, "C9": -0.07, "C10": -0.31, "C12": -0.07, "C14": -0.13, "C16": -0.21, "Cl18": -0.72, "Cl19": -0.81}, "work_function_eV": {"clean": 5.18, "with_it": 4.88}, "d_band_centre_of_the_bonded_atoms_when_clean_eV": -1.7, "largest_move_of_a_slab_atom_Å": 0.17, "wavenumbers_cm-1": "120i 46 51 73 91 102 105 127 133 139 149 160 224 229 251 292 346 384 410 532 546 591 627 648 751 774 831 846 887 902 942 965 997 1032 1039 1049 1132 1176 1245 1257 1276 1319 1354 1371 1375 1407 1421 1444 2885 2900 2944 2985 3022 3024 3054 3094 3114", "structure_Å": "Al1 0.00 0.00 2.09; C2 4.69 0.31 3.31; H3 5.51 0.75 3.88; H4 3.76 0.43 3.90; H5 4.57 0.91 2.40; C6 4.98 -1.16 3.02; H7 5.05 -1.70 3.98; H8 5.97 -1.26 2.53; C9 3.94 -1.91 2.20; C10 2.50 -1.73 2.46; H11 2.13 -0.92 3.09; C12 1.86 -2.98 2.34; H13 0.83 -3.19 2.65; C14 2.80 -4.00 1.93; H15 2.73 -5.00 2.37; C16 4.14 -3.31 1.89; H17 5.02 -3.83 2.28; Cl18 1.45 1.67 2.44; Cl19 -0.65 -0.70 3.98; Al(s) 1.95 -1.33 0.13; Al(s) -0.54 2.17 -0.11; Ir(s) -0.47 -0.45 -0.17; Ir(s) 4.41 -2.23 -0.07; Ir(s) 1.98 -3.92 -0.14; Ir(s) 2.01 1.26 -0.17"}}, "notes": ["Whatever has over nine atoms other than H is in a wider cell than the rest. Each energy is taken against its own cell's clean slab.", "No barrier was sought between the gas and its adsorbed state."], "doubts": ["Some of these results are doubtful; see the notes after them."], "notes_on_the_results": {"doubts": ["Al(EtCp)Cl2* has a ring that lies on the slab, and holds its Al by only one carbon, so it's well on the way to splitting."]}, "run_times": ["a search for a fragment's poses with the learned potential PET-MAD (131 atoms): 1,047 s on 16 vCPUs (AMD EPYC).", "a search for a step's saddles with the learned potential PET-MAD (131 atoms): 920 s on 16 vCPUs (AMD EPYC).", "rev-vdW-DF2 search for a saddle and its ends in our DFT code, with the learned potential PET-MAD choosing the steps, 2 runs (131 atoms): 947 to 8,923 s each on 16 vCPUs (AMD EPYC, Intel Xeon).", "rev-vdW-DF2 relaxation of a slab in our DFT code (112 atoms): 81 s on 16 vCPUs (AMD EPYC).", "rev-vdW-DF2 single point on a slab in our DFT code, with a search for lower electronic states, 3 runs (112 to 131 atoms): 57 to 543 s each on 16 vCPUs (AMD EPYC, Intel Xeon).", "r²SCAN+rVV10 single point on a slab in our DFT code, with a search for lower electronic states, 2 runs (112 to 131 atoms): 245 to 274 s each on 16 vCPUs (AMD EPYC).", "optB88-vdW single point on a slab in our DFT code, with a search for lower electronic states, 2 runs (112 to 131 atoms): 75 to 130 s each on 16 vCPUs (AMD EPYC, Intel Xeon).", "RPBE single point on a slab in our DFT code, with a search for lower electronic states, 2 runs (112 to 131 atoms): 47 to 50 s each on 16 vCPUs (AMD EPYC).", "searches for saddles and their ends with a learned potential, and not DFT (131 atoms): 24 s on one shared H100.", "rev-vdW-DF2 force constants of an adsorbate by finite differences in our DFT code, 4 runs (131 atoms): 852 to 1,365 s each on 16 vCPUs (AMD EPYC)."]}